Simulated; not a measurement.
{"formula": "Sr3(PO4)2", "space_group": "R-3m", "property": "relaxed structure and ground state", "method": {"name": "r²SCAN+D4", "program": "dft", "in_general": "The crystal is relaxed with density functional theory in a plane-wave PAW code, using r²SCAN+D4, with spin. That is r²SCAN, a meta-GGA functional, with the D4 correction for dispersion forces. DFT starts from a learned potential's guess (PET-MAD or PET-OMat) where that lies near the starting structure, and from the starting structure too where the guess goes far. A few collinear magnetic orders are tried wherever a moment survives, and the relaxation keeps the starting symmetry unless such an order lowers it. All this is at 0 K, for perfectly ordered crystals, without zero-point energy, spin–orbit coupling or a Hubbard U. D4 adds an attraction between pairs of atoms, whose strength goes by their elements, their numbers of neighbours and their estimated charges, and a term for triples. For many elements the pairs' strength can change abruptly with the number of neighbours, which put steps of up to 40 meV per atom in the energies of their measured crystals as we scaled the cells. Such steps turned up with Be, Na, Mg, K, Ca, Cr, Mn, Fe, Co, Ni, Rb, Sr, Tc, Ru, Pd, In, Sn, Cs, Ba, Eu, Re, Os, Tl and Pb, though seldom with some of them. Smaller ones, of up to about 7 meV per atom, also turned up with some of the other elements, most often Mo and W."}, "notes": ["The dispersion term of r²SCAN+D4 can change abruptly with an atom's number of neighbours. As we scaled measured crystals' cells, this put steps of up to 14 meV per atom in the energies of some with Sr. We didn't check this crystal or its elements' references for such a step. One could make its cell and energy wrong."], "values": {"volume_Å3_per_atom": 12.67, "density_g_per_cm3": 4.57, "formation_energy_eV_per_atom": -3.206, "band_gap_eV": 6.52, "least_direct_gap_eV": 6.65, "magnetic_order": "none"}, "structure": {"cell": {"a": 5.373, "c": 19.761}, "sites": [["Sr", "3a", 0, 0, 0], ["Sr", "6c", 0, 0, 0.2064], ["P", "6c", 0, 0, 0.4067], ["O", "6c", 0, 0, 0.3293], ["O", "18h", 0.1564, 0.8436, 0.5667]], "relaxed_in": "r²SCAN+D4", "starting_structure": "a measured one from the Crystallography Open Database", "before_relaxation": {"space_group": "R-3m", "cell": {"a": 5.388, "c": 19.786}, "sites": [["Sr", "3a", 0, 0, 0], ["Sr", "6c", 0, 0, 0.2067], ["P", "6c", 0, 0, 0.4065], ["O", "6c", 0, 0, 0.3284], ["O", "18h", 0.1562, 0.8438, 0.5669]]}}, "measured": ["Measured at 300 K: a = 5.388 Å and c = 19.786 Å (Ji et al., The Journal of Physical Chemistry C, 2015; COD 1529463). The relaxed volume is 0.7% smaller. In the measured cell, the relaxed fractional coordinates put every atom within 0.02 Å of its measured place."], "notes_on_the_results": {"notes": ["Relaxed Sr₃(PO₄)₂: space group R-3m, 13 atoms in the primitive cell, 12.67 Å³ per atom, 4.57 g/cm³", "Neighbours: Sr1 has 12 O (6 at 2.57 and 6 at 3.10 Å). Sr2 has 10 O (1 at 2.43, 3 at 2.67 and 6 at 2.74 Å). P has 4 O (1 at 1.53 and 3 at 1.55 Å). O1 has 1 P at 1.53 Å and 4 Sr (1 at 2.43 and 3 at 3.10 Å). O2 has 1 P at 1.55 Å and 4 Sr (1 at 2.57, 1 at 2.67 and 2 at 2.74 Å). The shortest Sr–P distance is 3.28 Å and Sr–Sr 3.48 Å.", "Formation energy: −3.206 eV per atom, from fcc Sr (space group Fm-3m, ferromagnetic in r²SCAN+D4, unlike the real metal; the moments lower it by about 8 meV per atom), black P (space group Cmce; measured enthalpies usually start from red P or else from white P, which lies higher) and O₂ molecules.", "Magnetism: no moments survive from a start with parallel spins.", "Band gap (r²SCAN+D4): 6.52 eV, indirect, from the zone-boundary point k = (0, 0, 1.5) to Γ. The least direct gap is 6.65 eV, at a point near k = (0.1, 0.01, 1.46). Here k is in the reciprocal axes of the conventional cell."]}, "run_times": {"this_calculation": ["r²SCAN+D4 single point, 2 runs (13 atoms): 6 s (245 k-points) and 7 s (108 k-points, spin-polarised) on 4 vCPUs (AMD EPYC).", "r²SCAN+D4 relaxation (13 atoms, 108 k-points, 5 steps): 8 s on 4 vCPUs (AMD EPYC).", "r²SCAN+D4 single point with band energies, 4 runs (13 atoms, 108 k-points): from 4 s (bands at 19 k-points) to 9 s (bands at 51 k-points) on 4 vCPUs (AMD EPYC), summing to 25 s.", "Together these used 3.1 vCPU-minutes."]}}